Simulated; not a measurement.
{"formula": "Sr2GaSbO6", "space_group": "I4/m", "property": "point defect", "of": {"defect": "W on Sb's site"}, "method": {"name": "HSE06 supercell at one k-point, with the atoms held where r²SCAN left them after a search in PBEsol, and corrected for its size", "program": "VASP 6.6.1, with our DFT code for the band gap and the permittivities, and pydefect 0.10.1 for the correction", "known_error": "Twenty donors' levels were 0.13 eV from measured ones on average, but the eight deeper than 0.1 eV were 0.3 off and the worst 1.2."}, "notes": ["Charges from +1 to −1 were calculated, in a supercell of 60 atoms whose images lie 9.6 Å apart. There, at one mean-value k-point, away from Γ, VASP relaxed ten defect structures with PBEsol, and then, with r²SCAN, the best at each charge that the defect held. A relaxation stops, often at its first step in the second functional, once it is predicted to gain under 4 meV more in the first or 8 meV in the second, and that gain is counted. One that runs out of steps may have up to 50 meV left. The size correction (after Kumagai and Oba) uses a static permittivity of 17.3 to 17.6 by axis.", "Only the nearest neighbours are listed, so longer bonds may be left out.", "The remaining notes are on the crystal's structure and ground state.", "The gap in r²SCAN is typically 20 to 30% too narrow, by our tests."], "caution": "Some of these results are doubtful; see the notes after them.", "structure": {"cell": {"a": 5.535, "c": 7.961}, "sites": [["Sr", "4d", 0, 0.5, 0.25], ["Ga", "2a", 0, 0, 0], ["Sb", "2b", 0, 0, 0.5], ["O", "4e", 0, 0, 0.2513], ["O", "8h", 0.2151, 0.2847, 0]], "relaxed_in": "r²SCAN", "starting_structure": "a calculated one from the Materials Project"}, "values": {"host_band_gap_eV": 3.23, "stable_charges": [1, 0], "transition_levels": [{"charges": "+1/0", "above_valence_band_eV": 3.22, "below_conduction_band_eV": 0.01, "kind": "shallow donor"}]}, "ground_state": {"method": "r²SCAN", "program": "our DFT code", "energy_above_hull_meV_per_atom": 0, "magnetic_order": "none"}, "notes_on_the_results": {"notes": ["VASP then ran HSE06 on two of the defect's structures and on the perfect cell, with the atoms held. Those are the states that were stable in r²SCAN or might become so, with any other spin that lay lowest in PBEsol but that neither of the two could hold, and the hybrid hasn't tested any other charge. The valence-band top is the perfect cell's highest level, moved by r²SCAN's step from its k-point to the true top, and the gap of 3.2 eV is HSE06's by our DFT code. These values leave out spin–orbit coupling, which hardly changes the ground state's gap.", "As the Fermi level rises through the gap, the defect's charge goes from +1 to 0. (+1/0) is shallow: no deeper state of its electron was found, and a hydrogen-like model with a calculated band mass of 0.3 free-electron masses binds it by roughly 0.013 eV. No negative state was found to be stable in the gap.", "Counting from the valence-band top, the study from r²SCAN's energies, in the same gap, has (+1/0) shallow, about 0.013 eV from the conduction-band bottom by a hydrogen-like model.", "At a charge of +1, it has 6 O at 1.93 Å, where Sb had 6 O at 1.98 Å.", "Where W has a partly filled d or f shell, its levels are less sure, since its structures and spins come from semilocal functionals, and a hybrid too can misplace such a shell. At a charge of −1 the extra electrons spread widely from each of the search's usual starting structures that settled in PBEsol, whose conduction band lies too low. So four distorted starting structures were relaxed again at a k-point where that band lies 0.89 eV higher. None gave a settled structure with those electrons localised in the gap. A DX centre isn't ruled out.", "A shallow level's depth isn't the hybrid's own, since the model takes its mass and permittivity from the study in r²SCAN. HSE06 often makes so wide a gap too narrow, by a few tenths of an eV or, in the widest, by over 2 eV, so levels may lie further from one edge or both than is given, and one just inside the true gap may be missed."]}, "run_times": {"this_property": ["Our DFT code, HSE06 single point with band energies (10 atoms, 4×4×4 k-mesh, bands at 2 k-points): 12 s on 16 vCPUs (AMD EPYC).", "Our DFT code, r²SCAN single point with band energies (10 atoms, 6×6×6 k-mesh, bands at 4 k-points): 12 s on 4 vCPUs (Intel Xeon Platinum 8259CL).", "Our DFT code, r²SCAN DFPT Γ-point phonons, permittivity and Born charges with their ground state (10 atoms, 5×5×5 k-mesh, further k-points of its own for the field's response): 45 s on 4 vCPUs (AMD EPYC 9R45).", "pydefect, finite-size charge corrections, 13 runs: 2 to 3 s each on 4 vCPUs, summing to 30 s.", "Its runs, timed or not, include those on the perfect crystal, and the semilocal search for the defect's structures."]}}